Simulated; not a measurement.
{"formula": "CsHoZnTe3", "space_group": "Cmcm", "property": "band gap", "method": {"name": "HSE06, without phonons or spin–orbit coupling, but for the values that name the coupling", "program": "our DFT code", "known_error": "In our tests on six semiconductors with 4f electrons in the core, HSE06's gap was narrower than the measured one, mostly an edge of absorption, by 0.35 eV on average and by up to 0.6."}, "notes": ["Real 4f levels can lie within the gap, and absorb light below it.", "Coordinates of k are in the reciprocal axes of the conventional cell.", "The remaining notes are on the crystal's structure and ground state.", "Ho is calculated as trivalent, with its 4f electrons held in the core, so their moment and levels are left out. Its PAW file is pslibrary's, regenerated with an added f projector that was set by agreement with VASP.", "The ground state's values with spin–orbit coupling are our DFT code's without it, plus the changes that VASP finds in r²SCAN, since our DFT code can't add it with our PAW files that hold 4f electrons in the core."], "caution": "The crystal's structure or ground state is in some doubt; see the notes after the results.", "values": {"band_gap_eV": 2.07, "gap_type": "indirect, but nearly direct", "valence_top_at": "Γ", "conduction_bottom_at": "zone-boundary point k = (0, 1, 0)", "least_direct_gap_eV": 2.1, "least_direct_gap_at": "Γ", "band_gap_with_spin_orbit_eV": 1.84, "least_direct_gap_with_spin_orbit_eV": 1.87}, "measured": ["Measured: band gap 2.12 eV (orthorhombic, approximate).", "Measured: band gap 2.12 eV (approximate value)."], "structure": {"cell": {"a": 4.364, "b": 16.744, "c": 11.568}, "sites": [["Cs", "4c", 0, 0.2554, 0.25], ["Ho", "4a", 0, 0, 0], ["Zn", "4c", 0, 0.5402, 0.25], ["Te", "4c", 0, 0.9419, 0.25], ["Te", "8f", 0, 0.3775, 0.5562]], "relaxed_in": "r²SCAN+rVV10", "starting_structure": "a measured one from the Crystallography Open Database"}, "ground_state": {"method": "r²SCAN+rVV10", "program": "our DFT code", "energy_above_hull_meV_per_atom": 0, "band_gap_eV": 1.7, "band_gap_with_spin_orbit_eV": 1.47, "magnetic_order_without_4f_moments": "none"}, "notes_on_the_results": {"notes": ["The gap with spin–orbit coupling is HSE06's, less the 0.23 eV that the coupling takes from the gap in VASP's r²SCAN on this structure. That is only an estimate, and may be too wide, since VASP's band edges weren't searched for. The least direct gap with it is estimated in the same way. The coupling can't be added in our DFT code, since our PAW files with 4f electrons in the core are only scalar-relativistic.", "The remaining notes are on the crystal's structure and ground state.", "The ground state's band edges weren't searched for again with spin–orbit coupling, so its gap with that may be too wide."]}, "run_times": {"this_property": ["Our DFT code, HSE06 single point with band energies (12 atoms, 24 k-points, bands at 3 k-points): 1.9 min on 16 vCPUs (AMD EPYC)."]}}